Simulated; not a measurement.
{"formula": "RbBe2MoF8", "space_group": "R-3", "property": "band gap", "method": {"name": "HSE06, without phonons or spin–orbit coupling", "program": "dft", "known_error": "In our one test on a magnet of a 4d or 5d metal HSE06's gap was about 2 eV wider than the measured one, and in 44 magnetic insulators of 3d metals it missed by 0.7 eV on average."}, "notes": ["The least direct gap is taken within one spin.", "HSE06's band edges were sought on its k-mesh, at points where the ground state's bands lie at or near their edges, and where its own levels pointed to a narrower gap. So a place that symmetry doesn't fix is usually taken from those bands, and is only rough.", "Excitations within a partly filled d shell can absorb light far below this gap.", "An atomic sphere holds only a third to three quarters of a 4d or 5d ion's spin.", "Coordinates of k are in the reciprocal axes of the conventional cell.", "The remaining notes are on the crystal's structure and ground state.", "The gap in r²SCAN+U may be too narrow, but a U on Mo or W can also open a gap in a crystal that is really a metal.", "r²SCAN+U can choose the wrong magnetic order, or give one to a crystal that really has none."], "caution": "The crystal's structure or ground state is in some doubt; see the notes after the results.", "values": {"band_gap_eV": 4.63, "gap_type": "between opposite spins", "valence_top_at": "zone-boundary point k = (0, 0, 1.5)", "conduction_bottom_at": "zone-boundary point k = (0, 0.5, 1)", "least_direct_gap_eV": 5.36, "least_direct_gap_at": "near k = (0.31, −0.18, 1.34)", "sizes_of_the_largest_moments_within_atomic_spheres_μB": {"Mo": 1.78}}, "structure": {"cell": {"a": 4.874, "c": 24.562}, "sites": [["Rb", "3a", 0, 0, 0], ["Be", "6c", 0, 0, 0.2411], ["Mo", "3b", 0, 0, 0.5], ["F", "6c", 0, 0, 0.3013], ["F", "18f", 0.0169, 0.308, 0.2172]], "relaxed_in": "r²SCAN+U (U = 2.7 eV on Mo)", "starting_structure": "a calculated one from the Alexandria database"}, "ground_state": {"method": "r²SCAN+U", "program": "dft", "energy_above_hull_meV_per_atom": 5, "band_gap_eV": 5.13, "magnetic_order": "ferromagnetic", "kind_of_order_is_decided_in_this_method": false}, "notes_on_the_results": {"notes": ["The valence top is in the majority spin, and the conduction bottom in the other.", "The remaining notes are on the crystal's structure and ground state.", "The magnetic order is undecided, since the lowest states are too close to rank with confidence."]}, "run_times": {"this_property": ["HSE06 single point with band energies (12 atoms, 32 k-points, bands at 1 k-point, spin-polarised): 15 s on 16 vCPUs (Intel Xeon).", "PBEsol+U single point (12 atoms, 25 k-points, spin-polarised): 4 s on 4 vCPUs (AMD EPYC).", "HSE06 single point (12 atoms, 32 k-points, spin-polarised): 14 s on 16 vCPUs (Intel Xeon).", "Together these used 8.0 vCPU-minutes."]}}